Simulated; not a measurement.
{"formula": "BiIrS", "space_group": "P2_13", "property": "point defect", "of": {"defect": "P on S's site"}, "method": {"name": "HSE06 supercell at one k-point, with the atoms held where r²SCAN left them after a search in PBEsol, and corrected for its size", "program": "VASP 6.6.1, with our DFT code for the band gap and the permittivities, our DFT code for the step to the valence-band top, and pydefect 0.10.1 for the correction", "known_error": "Only two deep acceptors' levels were checked, which were 0.06 and 0.13 eV deeper than measured. Any check of this hybrid's levels against measurement, here or in the notes, used r²SCAN's step from the supercell's highest filled level to the valence-band top. None was repeated with the hybrid's own step, which is used here. That step is calculated in our DFT code, and is taken to be the same in VASP."}, "notes": ["Charges from +1 to −1 were calculated, in a supercell of 48 atoms whose images lie 10.7 Å apart. There, at one mean-value k-point, away from Γ, VASP relaxed six defect structures with PBEsol, and then, with r²SCAN, the best at each charge that the defect held. A relaxation stops, often at its first step in the second functional, once it is predicted to gain under 4 meV more in the first or 8 meV in the second, and that gain is counted. One that runs out of steps may have up to 50 meV left. The size correction (after Kumagai and Oba) uses a static permittivity of 26.", "This method has missed carriers that trap themselves on low-spin Co in its oxides, so it may miss one on Ir here, and a level near a band edge may in truth be deeper.", "Only the nearest neighbours are listed, so longer bonds may be left out.", "The remaining notes are on the crystal's structure and ground state.", "Without spin–orbit coupling, the gap in r²SCAN of a compound of Pb, Bi or Po can be far wider than the real one, as it is in PbTe and Bi₂Te₃.", "With spin–orbit coupling a gap in r²SCAN is usually too narrow, so it needn't be nearer the real one than the gap without."], "caution": "Some of these results are doubtful; see the notes after them.", "structure": {"cell": {"a": 6.185}, "sites": [["Bi", "4a", 0.3711, 0.3711, 0.3711], ["Ir", "4a", 0.0217, 0.0217, 0.0217], ["S", "4a", 0.6175, 0.6175, 0.6175]], "relaxed_in": "r²SCAN", "starting_structure": "a calculated one from the Materials Project"}, "values": {"host_band_gap_eV": 1.4, "stable_charges": [0, -1], "further_charges_may_be_stable": true, "transition_levels": [{"charges": "0/-1", "above_valence_band_eV": null, "below_conduction_band_eV": null}]}, "ground_state": {"method": "r²SCAN", "program": "our DFT code", "energy_above_hull_meV_per_atom": 0, "magnetic_order": "none"}, "notes_on_the_results": {"notes": ["VASP then ran HSE06 on three of the defect's structures and on the perfect cell, with the atoms held. Those are the states that were stable in r²SCAN or might become so, and the hybrid hasn't tested any other charge. The valence-band top is the perfect cell's highest level, moved by HSE06's own step from its k-point to the true top, and the gap of 1.4 eV is HSE06's by our DFT code. These values leave out spin–orbit coupling, which narrows the ground state's gap by 0.18 eV. The step from the perfect cell's highest filled level to the valence-band top is 0.31 eV, by two HSE06 runs in our DFT code on r²SCAN's structures: the perfect supercell at its one k-point, and the crystal's own cell on a k-mesh. Having only one k-point shifts that level, usually downwards through the exact exchange, and counting the step from it cancels that error.", "A carrier is widely spread in the hybrid. In so small a cell its exchange with itself and the size correction then make its level too deep, so that isn't settled. In our tests such acceptors came out 0.15 to 0.35 eV deeper than measured.", "A charge of +1 isn't counted, since its last carriers are probably the band's own, which only so small a cell holds near the defect.", "As the Fermi level rises through the gap, the defect's charge seems to go from +1 to 0, then −1. (+1/0) isn't settled, and came out 0.03 eV above the valence-band top and 1.37 eV below the conduction-band bottom. (0/−1) isn't settled, and came out 0.11 eV above the valence-band top and 1.29 eV below the conduction-band bottom.", "At a charge of −1, it has 3 Ir at 2.42 Å and 1 Bi at 2.62 Å, where S had 3 Ir at 2.46 Å and 1 Bi at 2.64 Å. At a charge of 0, with one unpaired electron and 51% of the atoms' spin on two Bi, four Ir and one P, it has 3 Ir at 2.40 Å and 1 Bi at 2.67 Å, where S had 3 Ir at 2.46 Å and 1 Bi at 2.64 Å. At a charge of +1, it has 3 Ir at 2.35 to 2.39 Å and 1 Bi at 2.76 Å, where S had 3 Ir at 2.46 Å and 1 Bi at 2.64 Å.", "At a charge of +1 and 0 a carrier has a wide orbital, which in so small a cell gains up to 0.14 eV too much by exchange with itself, so it may be bound that much less."]}, "run_times": {"this_property": ["Our DFT code, r²SCAN single point (12 atoms, 54 k-points): 10 s on 4 vCPUs (AMD EPYC).", "Our DFT code, HSE06 single point with band energies (12 atoms, 54 k-points, bands at 4 k-points): 89 s on 16 vCPUs (AMD EPYC).", "Our DFT code, r²SCAN single point with band energies (12 atoms, 5×5×5 k-mesh, bands at 4 k-points): 10 s on 4 vCPUs (AMD EPYC).", "Our DFT code, r²SCAN DFPT Γ-point phonons, permittivity and Born charges with their ground state (12 atoms, 5×5×5 k-mesh, further k-points of its own for the field's response): 46 s on 16 vCPUs (AMD EPYC).", "pydefect, finite-size charge corrections, 8 runs: 2 to 3 s each on 4 vCPUs, summing to 17 s.", "Our DFT code, HSE06 single point of the perfect supercell for the step to the valence-band top (48 atoms, 1 k-point): 77 s on 16 vCPUs (Intel Xeon).", "Our DFT code, HSE06 single point with band edges for the step to the valence-band top (12 atoms, 64 k-points): 84 s on 16 vCPUs (Intel Xeon).", "Its runs, timed or not, include those on the perfect crystal, and the semilocal search for the defect's structures."]}}